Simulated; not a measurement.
{"formula": "Na2CdMnCl6", "space_group": "R3", "property": "relaxed structure and formation energy", "method": {"name": "r²SCAN+U (U = 1.7 eV on Mn)", "program": "dft", "known_error": "On oxides and halides with a U in our tests, it missed measured formation enthalpies by 0.03 eV per atom and volumes by 1% on average. Its competing phases and elements may have used any of our builds. Put on one zero, their energies agreed within 0.13 meV per atom in nine of ten, but about one magnetic run in fifty ended in another state."}, "notes": ["A learned potential took the relaxation's first steps, and DFT finished it. No distortion of lower symmetry was looked for, except any that an order of spins or orbitals brings, so the crystal may be unstable against one.", "The hull is built from a list of measured and predicted phases of these elements, in the same method. Most of those were relaxed by a learned potential and then loosely by DFT, which in a few left the potential's cell as it was.", "The energies of the metals with a U, and of O₂, F₂ and Cl₂, each have a shift that is fitted to measured formation enthalpies.", "A label such as Na1 counts that element's sites, in the structure's order.", "The formation energy is relative to bcc Na, hcp Cd, Mn's fitted energy and Cl₂'s fitted energy.", "Our list of phases has no other structure of this formula, so none was compared.", "Its gap is called direct or indirect in the zone of the magnetic cell, which is twice as large as the crystal's primitive cell and folds its bands.", "In our tests on five chlorides and bromides, the gap in r²SCAN with a U was up to 1.5 eV too narrow.", "r²SCAN+U can choose the wrong magnetic order, or give one to a crystal that really has none."], "values": {"formation_energy_eV_per_atom": -1.718, "energy_above_hull_meV_per_atom": 21, "band_gap_eV": 3.54, "gap_is_direct": true, "least_direct_gap_eV": 3.54, "density_g_per_cm3": 2.98, "volume_Å3_per_atom": 23.71, "magnetic_order": "antiferromagnetic", "kind_of_order_is_decided_in_this_method": true, "net_moment_μB_per_formula_unit": 0.0, "dimensions_of_bonding": 3, "is_polar": true, "nearest_neighbours_Å": {"Mn–Cl": 2.52, "Cd–Cl": 2.6, "Na–Cl": 2.73}, "neighbours": {"Na1": "6 Cl (3 at 2.73 and 3 at 2.85 Å) [NaCl₆ octahedron, angles 79 to 107°]", "Na2": "6 Cl (3 at 2.75 and 3 at 2.85 Å) [NaCl₆ octahedron, angles 76 to 107°]", "Cd": "6 Cl (3 at 2.60 and 3 at 2.70 Å) [CdCl₆ octahedron, angles 85 to 96°]", "Mn": "6 Cl (3 at 2.52 and 3 at 2.61 Å) [MnCl₆ octahedron, angles 85 to 96°]", "Cl1": "1 Mn at 2.52 Å, 1 Cd at 2.70 Å and 2 Na at 2.75 and 2.85 Å", "Cl2": "1 Cd at 2.60 Å, 1 Mn at 2.61 Å and 2 Na at 2.73 and 2.85 Å"}, "shortest_distances_of_other_pairs_Å": {"Na–Cd": 3.62, "Na–Mn": 3.64}, "lowest_mixture_of_other_formulas": [{"formula": "Na2MnCl4", "space_group": "Cmmm", "share_of_atoms": 0.7, "formation_energy_eV_per_atom": -1.901, "structure_is_from": "Alexandria"}, {"formula": "CdCl2", "space_group": "R-3m", "share_of_atoms": 0.3, "formation_energy_eV_per_atom": -1.362, "structure_is_from": "the Materials Project"}], "energy_above_that_mixture_meV_per_atom": 21}, "structure": {"cell": {"a": 6.776, "c": 17.892}, "sites": [["Na", "3a", 0, 0, 0], ["Na", "3a", 0, 0, 0.4981], ["Cd", "3a", 0, 0, 0.2024], ["Mn", "3a", 0, 0, 0.7013], ["Cl", "9b", 0.0454, 0.707, 0.7743], ["Cl", "9b", 0.0505, 0.3522, 0.2768]], "relaxed_in": "r²SCAN+U (U = 1.7 eV on Mn)", "before_relaxation": {"source": "a calculated one from the Alexandria database", "space_group": "R3", "cell": {"a": 6.842, "c": 17.994}, "sites": [["Na", "3a", 0, 0, 0], ["Na", "3a", 0, 0, 0.4977], ["Cd", "3a", 0, 0, 0.2048], ["Mn", "3a", 0, 0, 0.7033], ["Cl", "9b", 0.0479, 0.7128, 0.7754], ["Cl", "9b", 0.0552, 0.3545, 0.279]]}}, "notes_on_the_results": {"notes": ["Through its 6 Cl, Na1 shares a face with 1 Cd, edges with 3 Mn, and corners with 6 Na (Na–Cl–Na 122 to 124°) and 3 Cd. Through its 6 Cl, Na2 shares a face with 1 Mn, edges with 3 Cd, and corners with 6 Na (Na–Cl–Na 122 to 124°) and 3 Mn. Through its 6 Cl, Cd shares a face with 1 Na, edges with 3 Na, and corners with 3 Na and 6 Mn. Through its 6 Cl, Mn shares a face with 1 Na, edges with 3 Na, and corners with 3 Na and 6 Cd.", "The Na₂MnCl₄ in the mixture lies 8 meV per atom below a measured form, which is in space group Pbam (COD 2106200).", "Occupations of the d shells' natural orbitals, out of 1 for each spin, with U = 1.7 eV on Mn: Mn, majority 1.00 × 3, 0.99 × 2 and minority 0.09 × 2, 0.02 × 3."]}, "run_times": {"relaxation_and_ground_state": ["The learned potential PET-OMat, first guess at the structure, which DFT may not use (10 atoms): 9 s on 4 vCPUs (Intel Xeon).", "r²SCAN+U single point, 4 runs (spin-polarised): from 11 s (10 atoms, 3×3×3 k-mesh, light settings) to 25 s (10 atoms, 50 k-points) on 4 vCPUs (Intel Xeon), summing to 63 s.", "r²SCAN+U single point, 5 runs (spin-polarised): from 8 s (20 atoms, 16 k-points, light settings) to 40 s (20 atoms, 108 k-points) on 16 vCPUs (Intel Xeon), summing to 84 s.", "r²SCAN+U relaxation (10 atoms, 50 k-points, spin-polarised, 5 steps): 15 s on 16 vCPUs (Intel Xeon).", "r²SCAN+U single point with band energies, 2 runs (20 atoms, 108 k-points, spin-polarised): 63 s (bands at 29 k-points) and 1.9 min (bands at 89 k-points) on 16 vCPUs (Intel Xeon).", "Together these used 78 vCPU-minutes."]}}